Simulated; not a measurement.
{"formula": "PrOsH5", "space_group": "Cmcm", "property": "relaxed structure and formation energy", "method": {"name": "r²SCAN", "program": "our DFT code", "known_error": "On compounds of trivalent lanthanides with 4f in the core in our tests, it missed measured volumes by 1.5% and five formation enthalpies by 0.1 eV per atom on average. Its competing phases and elements may have used any of our builds. Put on one zero, their energies agreed within 0.13 meV per atom in nine of ten, but about one magnetic run in fifty ended in another state."}, "notes": ["A learned potential took the relaxation's first steps, and DFT finished it. No distortion of lower symmetry was looked for, except any that an order of spins or orbitals brings, so the crystal may be unstable against one.", "The values with spin–orbit coupling rest on a further run, with no atom moved. All the others leave it out.", "The hull is built from a list of measured and predicted phases of these elements, in the same method. Most of those were relaxed by a learned potential and then loosely by DFT, which in a few left the potential's cell as it was.", "The formation energy leaves out zero-point energy, which matters with so much hydrogen.", "A label such as H1 counts that element's sites, in the structure's order.", "The formation energy is relative to double hcp Pr, hcp Os and H₂ molecules.", "Our list of phases has no other structure of this formula, so none was compared.", "Pr is calculated as trivalent, with its 4f electrons held in the core, so their moment and levels are left out. Its PAW file is pslibrary's, regenerated with an added f projector that was set by agreement with VASP.", "Holding 4f in the core leaves false steps in formation energy from one lanthanide to the next. The energy above the hull mostly cancels these steps. A frozen 4f shell overstates the lanthanides' contraction. In our r²SCAN tests against measured cells, insulators' volumes were typically 2% too large with Pr or Nd and 1 to 2% too small with Dy to Tm, against 0.5% too large with Y, La or Lu.", "The gap in r²SCAN is typically 20 to 30% too narrow, by our tests.", "Its values with spin–orbit coupling are our DFT code's without it, plus the changes that VASP finds in r²SCAN, since our DFT code can't add it with our PAW files that hold 4f electrons in the core."], "values": {"formation_energy_eV_per_atom": -0.485, "energy_above_hull_meV_per_atom": 0, "band_gap_eV": 1.73, "gap_is_direct": false, "least_direct_gap_eV": 1.76, "density_g_per_cm3": 8.28, "volume_Å3_per_atom": 9.63, "magnetic_order_without_4f_moments": "none", "formation_energy_with_spin_orbit_eV_per_atom": -0.48, "band_gap_with_spin_orbit_eV": 1.63, "least_direct_gap_with_spin_orbit_eV": 1.68, "dimensions_of_bonding": 3, "is_polar": false, "nearest_neighbours_Å": {"Os–H": 1.69, "Pr–H": 2.39}, "neighbours": {"Pr": "14 H (10 at 2.39 to 2.55 and 4 at 2.98 Å) and 6 Os (4 at 3.27 and 2 at 3.28 Å)", "Os": "6 H (4 at 1.69 and 2 at 1.80 Å), 2 Os at 3.17 Å and 6 Pr (4 at 3.27 and 2 at 3.28 Å) [OsH₆ octahedron, angles 84 to 96°]", "H1": "2 Os at 1.80 Å (123° apart) and 2 Pr at 2.55 Å", "H2": "1 Os at 1.69 Å and 3 Pr (1 at 2.39, 1 at 2.50 and 1 at 2.98 Å)"}, "lowest_mixture_of_other_formulas": [{"formula": "PrH3", "space_group": "P6_3cm", "share_of_atoms": 0.571, "formation_energy_eV_per_atom": -0.647, "structure_is_by_analogy": true}, {"formula": "H2", "share_of_atoms": 0.286}, {"formula": "Os", "share_of_atoms": 0.143}], "energy_above_that_mixture_meV_per_atom": -115}, "structure": {"cell": {"a": 4.979, "b": 8.548, "c": 6.338}, "sites": [["Pr", "4c", 0, 0.3359, 0.25], ["Os", "4a", 0, 0, 0], ["H", "4c", 0, 0.8992, 0.25], ["H", "16h", 0.2476, 0.3774, 0.5682]], "relaxed_in": "r²SCAN", "before_relaxation": {"source": "a guess, made by putting other elements into another crystal's structure, and relaxing or resizing it with learned potentials", "space_group": "Cmcm", "cell": {"a": 4.964, "b": 8.514, "c": 6.265}, "sites": [["Pr", "4c", 0, 0.3355, 0.25], ["Os", "4a", 0, 0, 0], ["H", "4c", 0, 0.8936, 0.25], ["H", "16h", 0.2461, 0.376, 0.5667]]}}, "notes_on_the_results": {"notes": ["Through its 14 H, Pr shares faces with 2 Pr and 4 Os, edges with 8 Pr and 2 Os, and corners with 2 Pr. Through its 6 H, Os shares faces with 4 Pr, edges with 2 Pr, and corners with 2 Os (Os–H–Os 123°).", "The relaxed crystal is itself among the listed phases, one built by analogy with a form of TmOsH₅.", "No moments survive from a start with parallel spins.", "The band gap is indirect, from a point near k = (0.01, 0.01, 0.23) to a point near k = (0.14, 0.01, 0.29). At their nearest, the two edges' k-points lie 0.18 Å⁻¹ apart. The least direct gap lies at a point near k = (0, 0, 0.27). Here k is in the reciprocal axes of the conventional cell.", "In VASP's r²SCAN, the gap with spin–orbit coupling is 1.64 eV, against 1.74 eV without it."]}, "run_times": {"relaxation_and_ground_state": ["The learned potential PET-OMat, first guess at the structure, which DFT may not use (14 atoms): 10 s on 4 vCPUs (AMD EPYC).", "Our DFT code, r²SCAN single point, 2 runs (14 atoms): 8 s (72 k-points, spin-polarised) and 11 s (288 k-points) on 4 vCPUs (Intel Xeon).", "Our DFT code, r²SCAN relaxation (14 atoms, 72 k-points, 7 steps): 13 s on 4 vCPUs (Intel Xeon).", "Our DFT code, r²SCAN single point with band energies, 4 runs (14 atoms, 72 k-points): from 6 s (bands at 29 k-points) to 10 s (bands at 99 k-points) on 4 vCPUs (Intel Xeon), summing to 29 s."]}}